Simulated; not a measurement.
{"property": "core-level binding energies and their shifts (XPS)", "surface": "bare NiAl(110)", "species": "H2Se (hydrogen selenide), after a reaction on the surface. It is split into Se (bonded to the surface's Al and Ni) and 2 × H (bonded to the surface's Ni). Within the adsorbate 2 Se–H bonds opened.", "structure_from": "r²SCAN+rVV10 in our DFT code relaxed it, after a search with a learned potential. That search was for the whole adsorbate and met this product on the way, so other products may lie lower, and the barrier to it wasn't calculated. In that functional it lies at -3.18 eV from the clean slab and the free adsorbate.", "series": ["Core levels of the products of the adsorption of the hydrides of Ge, As, Se and Br on bare NiAl(110), changing the element", "Core levels of the products of the adsorption of the hydrides of group 16 on bare NiAl(110), changing the element", "Core levels of the products of the adsorption of H2Se on bare silicides and aluminides, changing the compound"], "slab": "The slab was cut from the bulk crystal, with 4 atomic layers. The lowest 2 are held at the bulk's places. Here its cell has 32 Ni, 32 Al, Se and 2 H in all, on 0.92 nm², which makes 1.08 of the added species per nm².", "definition": "A binding energy is the energy that takes one electron out of that atom's core shell, with the other electrons relaxed and the nuclei held, as in the main line of an X-ray photoelectron spectrum (XPS). It counts from the Fermi level. For a shift from a gas, the clean face's work function is added. A shift is this line less the other, so that a positive one is a higher binding energy. Its initial-state part is the change in the depth of the shell's Kohn–Sham level without a hole, and its final-state part is the rest, which is negative where the hole is better screened. Satellites, multiplets and vibrations are left out.", "method": "Plane-wave PAW DFT in VASP 6.6.1, in r²SCAN, RPBE and PBEsol, all on that one structure, with a cutoff of 450 eV, real-space projectors, Gaussian smearing of 0.15 eV, a Γ-centred 3×3 mesh, and the Coulomb kernel cut off across the vacuum. The PAW files are Ni, Al_GW, Se_GW and H. Each energy is the difference of two self-consistent total energies, with and without the hole (ΔSCF). The hole is spherical and has no spin, and the rest of the core is frozen. The runs have no spin. The electron goes to the Fermi level. Our own classical correction, for a charge and its mirror image with the calculated dipole, takes out the repulsion of the hole's periodic images. Charges are Bader's, from critic2, and count the hole's own. They're only a rough guide to a shift, since a hole makes its atom's basin swell, and the border between two atoms of one element moves easily. So a species' gain of Bader electrons overstates what the hole draws from the slab, most of all where its atom is bonded to the surface. A bond here is a distance within about 0.4 Å of the sum of two covalent radii.", "scale": "The calculation gives only differences, so each functional is made to match one measured line of each element, which no shift depends on: Se 3d5/2 at 53.1 eV from the Fermi level in 2H-NbSe₂ (as given by Merentsov et al., 2023); Ni 2p3/2 at 852.8 eV from the Fermi level in NiAl (as given by Hsu et al., 1988); Al 2p3/2 at 72.7 eV from the Fermi level in aluminium (as given by Preobrajenski et al., 2021).", "known_errors": "Our lab check was on faces of metals, clean and with atoms or small molecules. r²SCAN missed 19 measured shifts of the substrate's own top atoms by 0.07 eV on average, or 20% of their mean size (RPBE by 0.06 eV and PBEsol by 0.06 eV), and by 0.1 at most, and had the right sign in 15 of the 15 of 0.2 eV or more. It missed 34 binding energies by 0.20 eV on average, or 0.05% (RPBE by 0.26 eV and PBEsol by 0.27 eV), and by 0.7 at most. In a change of those from one species or surface to another it missed by 0.29 eV, or 23% of the changes' mean size. That met our own marks. It had no case like this one, with such a species on this sort of substrate, so these values' errors may be larger. The scale of Se and Al is set in a metallic crystal, and carries over to other materials less well. On such scales r²SCAN's binding energies of gases were off from measurements by -0.1 to +0.1 eV for Sn, -1.2 to -0.3 eV for Ti, -1.1 to -0.3 eV for Cr, +0.3 to +0.4 eV for Fe and +0.2 to +0.9 eV for Co (at most 0.3%), and no other element was tested. A distance between such a line and another element's has that error too, and shifts between like compounds should be surer. On the molecules by which we chose the PAW files, r²SCAN's shifts differed on average from those of all-electron PySCF, whose whole core relaxes, by 0.03 eV for Se (2%; 2 molecules; 0.03 eV in the final-state part alone), 0.08 eV for Ni (8%; 3 molecules; 0.23 eV in the final-state part alone) and 0.15 eV for Al (6%; 6 molecules; 0.09 eV in the final-state part alone). In tests on Al, Cu or Ru, a line moved by 0.02 eV on average and 0.07 at most with the holes twice as far apart, at the same coverage (6 holes, in PBEsol); by 0.01 eV on average and 0.02 at most with a finer k-mesh (6 holes, in PBEsol); by 0.04 eV on average and 0.14 at most with a cutoff of 600 eV and exact projectors (6 holes, in r²SCAN). At the top of a tall species the holes' distance moved one by 0.11 eV. No thicker slab of a metal was tested. No shift of a surface species from a free molecule was checked against measurements, and such a one also has the error of the face's vacuum level. The lines are for this coverage, and include the field of the species in the other cells. In three PBEsol tests outside metals, a quarter of the coverage moved a line by 0.14 to 0.37 eV, or 14 to 27% of the species' change to the vacuum level. A line also depends on its structure: bonds 0.02 Å shorter moved one molecule's Hf 4f by 0.22 eV.", "substrate": {"about": "Its own lines are of a hole in a supercell of 128 atoms of the bulk crystal, at the slab's calculated lattice. The scales' crystals have lattices of their own, so even a pure metal's line can differ a little from the one that sets its scale.", "binding_energy_eV": {"Ni 2p3/2": {"r²SCAN": 852.87, "RPBE": 852.87, "PBEsol": 852.87}, "Al 2p3/2": {"r²SCAN": 72.42, "RPBE": 72.48, "PBEsol": 72.46}}, "clean_face's_work_function_eV": {"r²SCAN": 4.83, "RPBE": 4.62, "PBEsol": 4.81}, "work_function_with_the_species_in_r²SCAN_eV": 4.75}, "lines": [{"line": "Se 3d5/2", "atom": "Se1", "which_is": "Se, bonded to 2 Ni and 2 Al of the surface", "atoms_like_it_with_itself": 1, "bond_lengths_ang": {"surface Ni": [2.41, 2.41], "surface Al": [2.54, 2.54]}, "height_over_the_clean_face's_outermost_heavy_atom_ang": 1.6, "binding_energy_eV": {"r²SCAN": 53.99, "RPBE": 53.94, "PBEsol": 53.92}, "shifts": [{"from": "free H2Se's Se bonded to 2 H", "eV": {"r²SCAN": -3.65, "RPBE": -3.72, "PBEsol": -3.48}, "initial-state_part_in_r²SCAN_eV": 0.43, "final-state_part_in_r²SCAN_eV": -4.08}], "in_r²SCAN": {"bader_charge_without_and_with_the_hole_e": [-0.99, -0.73], "species'_gain_of_bader_electrons_with_the_hole": 0.74, "correction_for_the_hole's_images_already_included_eV": 0.0}}, {"line": "Ni 2p3/2", "atom": "Ni2", "which_is": "surface Ni bonded to H, 6 Al and 3 Ni, and to Se of the species", "atoms_like_it_with_itself": 2, "bond_lengths_ang": {"H": [1.66], "Al": [2.36, 2.42, 2.44, 2.58, 2.61, 2.64], "Ni": [2.6, 2.81, 2.83], "species Se": [2.41]}, "height_over_the_clean_face's_outermost_heavy_atom_ang": -0.1, "binding_energy_eV": {"r²SCAN": 852.76, "RPBE": 852.77, "PBEsol": 852.78}, "shifts": [{"from": "the substrate's own line", "eV": {"r²SCAN": -0.11, "RPBE": -0.1, "PBEsol": -0.09}, "initial-state_part_in_r²SCAN_eV": -0.16, "final-state_part_in_r²SCAN_eV": 0.05}], "in_r²SCAN": {"bader_charge_without_and_with_the_hole_e": [-1.15, -0.48], "correction_for_the_hole's_images_already_included_eV": 0.0}}, {"line": "Al 2p3/2", "atom": "Al3", "which_is": "surface Al bonded to 6 Ni and 4 Al, and to Se of the species", "atoms_like_it_with_itself": 2, "bond_lengths_ang": {"Ni": [2.46, 2.47, 2.53, 2.54, 2.61, 2.64], "Al": [2.87, 2.91, 2.94, 2.96], "species Se": [2.54]}, "height_over_the_clean_face's_outermost_heavy_atom_ang": 0.0, "binding_energy_eV": {"r²SCAN": 72.78, "RPBE": 72.8, "PBEsol": 72.81}, "shifts": [{"from": "the substrate's own line", "eV": {"r²SCAN": 0.35, "RPBE": 0.33, "PBEsol": 0.36}, "initial-state_part_in_r²SCAN_eV": 0.51, "final-state_part_in_r²SCAN_eV": -0.16}], "in_r²SCAN": {"bader_charge_without_and_with_the_hole_e": [1.68, 0.17], "correction_for_the_hole's_images_already_included_eV": 0.0}}, {"line": "Ni 2p3/2", "atom": "Ni4", "which_is": "surface Ni bonded to H, 6 Al and 4 Ni", "atoms_like_it_with_itself": 2, "bond_lengths_ang": {"H": [1.66], "Al": [2.4, 2.43, 2.47, 2.49, 2.52, 2.53], "Ni": [2.6, 2.81, 2.82, 2.84]}, "height_over_the_clean_face's_outermost_heavy_atom_ang": -0.1, "binding_energy_eV": {"r²SCAN": 852.72, "RPBE": 852.72, "PBEsol": 852.72}, "shifts": [{"from": "the substrate's own line", "eV": {"r²SCAN": -0.15, "RPBE": -0.15, "PBEsol": -0.15}, "initial-state_part_in_r²SCAN_eV": -0.12, "final-state_part_in_r²SCAN_eV": -0.03}], "in_r²SCAN": {"bader_charge_without_and_with_the_hole_e": [-1.38, -0.62], "correction_for_the_hole's_images_already_included_eV": 0.0}}], "agreement_of_the_functionals": {"shifts_whose_sign_they_agree_on": 3, "shifts_whose_sign_they_disagree_on": 0, "other_shifts_within_0.1_eV_of_zero_in_one_or_more": 1, "their_mean_span": "0.07 eV, or 7% of the shifts' mean size"}, "clean_face's_top_atoms'_binding_energies_in_r²SCAN_eV": ["Al bonded to 6 Ni and 4 Al, 0.0 Å deep: 72.25", "Ni bonded to 6 Al and 4 Ni, 0.2 Å deep: 852.50", "Al bonded to 8 Ni and 6 Al, 2.1 Å deep: 72.27", "Ni bonded to 8 Al and 6 Ni, 2.1 Å deep: 852.83"], "structure": {"about": "In Å, with z along the outward normal. The atoms with lines are numbered, and the rest of the species and the slab's nearest atoms follow.", "cell_ang": [[11.43, 0.0, 0.0], [-5.715, 8.082, 0.0], [0.0, 0.0, 18.0]], "atoms": ["Se1 0.00 0.00 0.00", "Ni2 1.71 -0.01 -1.69", "Al3 -0.01 1.99 -1.57", "Ni4 4.31 0.00 -1.76", "H 3.03 0.35 -0.75", "Al 2.89 0.01 -3.73", "Al 5.71 0.00 -3.70", "Ni -1.71 0.01 -1.69", "Al 2.92 -2.11 -1.63", "Al 2.92 2.11 -1.64", "Ni -1.40 4.01 -1.80", "Ni 1.39 4.01 -1.80", "Al 5.71 -2.04 -1.61", "Al 5.72 2.04 -1.61", "Ni -1.43 1.99 -3.67", "Ni 1.43 2.00 -3.67", "Al 0.01 -1.99 -1.57", "Al 0.00 0.00 -3.63", "Ni 1.43 -1.99 -3.67", "Ni 7.12 0.00 -1.76", "Ni 4.29 -2.03 -3.72", "Ni 4.30 2.04 -3.73", "Al -2.92 2.11 -1.63", "Al -0.01 4.02 -3.72", "H -3.03 -0.35 -0.75"]}, "run_times": ["the ground state of a slab in VASP, in PBEsol and then RPBE and then r²SCAN (67 atoms): 576 s on 16 vCPUs (Intel Xeon).", "a core hole of a slab in VASP, in PBEsol and then RPBE and then r²SCAN, 4 runs (67 atoms): 715 to 972 s each on 16 vCPUs (AMD EPYC)."]}